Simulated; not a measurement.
{"formula": "LaMg2Ru", "space_group": "Cmcm", "property": "relaxed structure and formation energy", "method": {"name": "r²SCAN", "program": "dft", "known_error": "On alloys and other crystals with few anions or none in our tests, it missed measured formation enthalpies by 0.05 eV per atom and volumes by 1.5% on average. Its competing phases and elements may have used one too. Put on one zero, their energies agreed within 0.13 meV per atom in nine of ten, but about one magnetic run in fifty ended in another state."}, "notes": ["A learned potential took the relaxation's first steps, and DFT finished it. No distortion of lower symmetry was looked for, except any that an order of spins or orbitals brings, so the crystal may be unstable against one.", "The hull is built from a list of measured and predicted phases of these elements, in the same method. Most of those were relaxed by a learned potential and then loosely by DFT, which in a few left the potential's cell as it was.", "In our tests the cohesive energies of 22 transition metals missed by 0.4 eV per atom on average, and a compound carries its elements' errors in proportion.", "The states at the Fermi level are averaged over about 0.1 eV.", "The formation energy is relative to double hcp La, hcp Mg and hcp Ru."], "structure": {"cell": {"a": 4.599, "b": 10.319, "c": 7.851}, "sites": [["La", "4c", 0, 0.0455, 0.25], ["Mg", "8f", 0, 0.3374, 0.0528], ["Ru", "4c", 0, 0.813, 0.25]], "relaxed_in": "r²SCAN", "before_relaxation": {"source": "a calculated one from the Open Quantum Materials Database", "space_group": "Cmcm", "cell": {"a": 4.539, "b": 10.25, "c": 7.98}, "sites": [["La", "4c", 0, 0.0494, 0.25], ["Mg", "8f", 0, 0.3404, 0.0531], ["Ru", "4c", 0, 0.8037, 0.25]]}}, "values": {"formation_energy_eV_per_atom": -0.184, "energy_above_hull_meV_per_atom": 29, "cohesive_energy_eV_per_atom": 3.6, "band_gap_eV": 0.0, "states_at_fermi_level_per_eV_per_atom": 0.77, "unenhanced_sommerfeld_coefficient_mJ_per_K2_per_mol_of_atoms": 1.81, "density_g_per_cm3": 5.14, "volume_Å3_per_atom": 23.29, "magnetic_order": "none", "dimensions_of_bonding": 3, "is_polar": false, "nearest_neighbours_Å": {"La–Ru": 2.4, "Mg–Ru": 2.78}, "neighbours": {"La": "3 Ru (1 at 2.40 and 2 at 3.59 Å), 10 Mg (2 at 3.39, 4 at 3.51 and 4 at 3.52 Å) and 2 La at 4.04 Å", "Mg": "3 Ru (2 at 2.78 and 1 at 2.84 Å), 4 Mg (2 at 3.04, 1 at 3.10 and 1 at 3.46 Å) and 5 La (1 at 3.39, 2 at 3.51 and 2 at 3.52 Å)", "Ru": "3 La (1 at 2.40 and 2 at 3.59 Å) and 6 Mg (4 at 2.78 and 2 at 2.84 Å)"}, "lowest_mixture_of_other_formulas": [{"formula": "LaMg4Ru", "space_group": "Pmma", "share_of_atoms": 0.5, "formation_energy_eV_per_atom": -0.157, "structure_is_from": "Alexandria"}, {"formula": "LaMgRu", "space_group": "Cmce", "share_of_atoms": 0.5, "formation_energy_eV_per_atom": -0.239, "structure_is_from": "OQMD"}], "energy_above_that_mixture_meV_per_atom": 14}, "notes_on_the_results": {"notes": ["The crystal lies 29 meV per atom above another structure of this formula, one built by analogy with a form of Ca₂LaRu, in space group Pnma. That structure has a formation energy of −0.213 eV per atom and 23.5 Å³ per atom, and is listed with 16 atoms in its primitive cell. On its own mesh of k-points, that structure's gap is zero in r²SCAN.", "The relaxed crystal is itself among the listed phases, one from OQMD.", "No lower state came from starting with parallel or opposed spins. The first, coarse run had moments, which died in the relaxation."]}, "run_times": {"relaxation_and_ground_state": ["The learned potential PET-MAD, first guess at the structure, which DFT may not use (8 atoms): 15 s on 4 vCPUs (AMD EPYC).", "r²SCAN single point, 7 runs (8 atoms): from 7 s (192 k-points, light settings) to 47 s (192 k-points, spin-polarised, light settings) on 4 vCPUs (AMD EPYC), summing to 2.3 min.", "r²SCAN single point, 4 runs (16 atoms, 96 k-points, spin-polarised, light settings): 13 to 23 s each on 16 vCPUs (AMD EPYC), summing to 70 s.", "r²SCAN relaxation, 2 runs (8 atoms, 240 k-points, spin-polarised, 6 steps): 32 to 34 s each on 16 vCPUs (AMD EPYC).", "r²SCAN single point with band energies (8 atoms, 240 k-points, bands at 244 k-points): 8 s on 16 vCPUs (AMD EPYC).", "Together these used 49 vCPU-minutes."]}}